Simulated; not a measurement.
{"formula": "Sn3Te2I2", "space_group": "C2/m", "property": "effective masses", "method": {"name": "r²SCAN+rVV10 without spin–orbit coupling or phonons, as the bare bands' conductivity masses, averaged over each edge's carriers at 300 K", "program": "The DFT code and BoltzTraP2 26.3.1", "known_error": "In our tests against HSE06 with spin–orbit coupling, r²SCAN's mean masses were 8% off for the electrons of 12 semiconductors and 13% off for the holes of nine, which were mostly too light."}, "notes": ["A carrier's mass is the harmonic mean over directions.", "The distance to the next band is the least at one k-point, among the states within 0.1 eV of the edge.", "Spin–orbit coupling on its heavy atoms can change the masses markedly.", "Coordinates of k are in the reciprocal axes of the conventional cell.", "The remaining notes are on the crystal's structure and ground state.", "Without spin–orbit coupling, a narrow gap in r²SCAN+rVV10 of a compound of Sb, Te, Hg or Tl can be too wide as well as too narrow.", "With spin–orbit coupling a gap in r²SCAN+rVV10 is usually too narrow, so it needn't be nearer the real one than the gap without."], "structure": {"cell": {"a": 14.825, "b": 4.482, "c": 7.79, "beta": 98.56}, "sites": [["Sn", "2a", 0, 0, 0], ["Sn", "4i", 0.2561, 0, 0.7747], ["Te", "4i", 0.3728, 0, 0.1226], ["I", "4i", 0.1137, 0, 0.3736]], "relaxed_in": "r²SCAN+rVV10", "starting_structure": "a calculated one from the Alexandria database"}, "values": {"electron_mass_mₑ": 0.31, "electron_masses_by_direction_mₑ": {"along b": 0.18, "normal to the bc plane": 0.31, "along c": 1.4}, "electron_density_of_states_mass_mₑ": 0.55, "effective_density_of_conduction_states_at_300_K_per_cm3": 1e+19, "conduction_bottom_at": "near k = (0.92, 0, 0.13)", "distance_to_the_next_conduction_band_eV": 0.12, "hole_mass_mₑ": 0.18, "hole_masses_by_direction_mₑ": {"along b": 0.075, "at 3° from a": 0.3, "at 3° from the normal to the ab plane": 2.5}, "hole_density_of_states_mass_mₑ": 0.55, "effective_density_of_valence_states_at_300_K_per_cm3": 1e+19, "valence_top_at": "near k = (0.92, 0, 0.13)", "distance_to_the_next_valence_band_eV": 0.61}, "ground_state": {"method": "r²SCAN+rVV10", "program": "dft", "energy_above_hull_meV_per_atom": 26, "magnetic_order": "none"}, "run_times": {"this_property": ["r²SCAN+rVV10 single point with band energies, 5 runs (7 atoms, 96 k-points): from 8 s (bands at 64 k-points) to 47 s (bands at 256 k-points) on 16 vCPUs (Intel Xeon), summing to 1.7 min.", "r²SCAN+rVV10 single point with band energies (7 atoms, 96 k-points, bands at 2 k-points): 15 s on 4 vCPUs (Intel Xeon).", "BoltzTraP2, band interpolation and Boltzmann transport (7 atoms, 4 bands, 539 irreducible k-points): 5 s on 4 vCPUs (Intel Xeon).", "Together these used 29 vCPU-minutes."]}}